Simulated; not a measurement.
{"formula": "Li2ScTiO4", "space_group": "Imm2", "property": "orbital make-up of the electronic states", "method": {"name": "r²SCAN+U (U = 1.4 eV on Ti), with Löwdin's projections of the states", "program": "our DFT code", "known_error": "In our tests on eleven compounds of Cr to Ni, VASP's U, which acts on other orbitals than our DFT code's, gave the d states 1 to 9 points more of the valence edge, in one made the lowest empty state another band's, and moved the d states' centre up by up to 0.4 eV and the anion's p down by up to 0.6 in the five where those were compared, while another choice of orbitals often changes a share by 10 to 60% of itself."}, "notes": ["Our DFT code projects the states on free atoms' orbitals, made orthogonal by Löwdin's method, and our own script averages over energy, so counts and shares are approximate.", "A shell's centre is the mean energy of the middle 80% of its filled states, over all its element's atoms, and its marks are the means around their 10% and 90% points. Its count includes its share of the bonds, so a formally empty shell has one too.", "What a shell has below the lowest energy that is counted, as in the 2s bands of N, O and F, is left out, so its count can be short.", "Energies are from the valence-band top, and states are counted down to −12 eV. A shell may have gaps between its marks, so its centre is a mean and needn't be a level. Weight in a distant band can pull a mark far out, and the centre too.", "The U lowers the filled states of the shell that it acts on and raises the empty ones, so these figures depend on its size.", "The shares of the highest filled and the lowest empty state are means over any states that are degenerate with them. Those within 0.3 eV can differ, since a flatter band nearby can outweigh that state.", "The rest of the states lies in shells that aren't named, such as most elements' outer s, or in no orbital, as between the atoms. Most metals' empty p shells aren't projected on, so their neighbours' counts and shares take in part of that weight.", "The d shell of Sc is wide enough to take in part of the neighbours' states, so its weight in the filled states can be too high.", "The remaining notes are on the crystal's structure and ground state.", "r²SCAN+U can choose the wrong magnetic order, or give one to a crystal that really has none.", "A U can give moments to a compound with one d electron that really has none, as it does the metal SrVO₃, and VO₂, whose ions really pair.", "With a U, an order of the d orbitals can distort a crystal far more than it really does."], "caution": "The crystal's structure or ground state is in some doubt; see the notes after the results.", "structure": {"cell": {"a": 4.041, "b": 4.214, "c": 9.077}, "sites": [["Li", "2a", 0, 0, 0], ["Li", "2b", 0, 0.5, 0.2949], ["Sc", "2a", 0, 0, 0.5315], ["Ti", "2b", 0, 0.5, 0.767], ["O", "2a", 0, 0, 0.2869], ["O", "2a", 0, 0, 0.7629], ["O", "2b", 0, 0.5, 0.5358], ["O", "2b", 0, 0.5, 0.9968]], "relaxed_in": "r²SCAN+U (U = 1.4 eV on Ti)", "starting_structure": "a calculated one, made by putting other elements into a structure from the Materials Project or the Crystallography Open Database and relaxing it with the learned potential PET-OMat"}, "values": {"filled_shells": {"Sc 3d": {"electrons_per_atom": 1.3, "centre_eV": -5.06, "lower_mark_eV": -6.2, "upper_mark_eV": -3.4}, "Ti 3d": {"electrons_per_atom": 2.2, "centre_eV": -3.48, "lower_mark_eV": -6.1, "upper_mark_eV": -0.1}, "O 2p": {"electrons_per_atom": 5.1, "centre_eV": -4.62, "lower_mark_eV": -6.1, "upper_mark_eV": -3.3}}, "shares_within_0.3_eV_of_the_valence_band_top_percent": {"Ti 3d": 76, "O 2p": 18, "Sc 3d": 5, "the rest": 2}, "shares_within_0.3_eV_of_the_conduction_band_bottom_percent": {"Ti 3d": 87, "Sc 3d": 9, "O 2p": 3, "the rest": 1}, "shares_of_the_highest_filled_state_percent": {"Ti 3d": 78, "O 2p": 17, "Sc 3d": 3, "the rest": 2}, "shares_of_the_lowest_empty_state_percent": {"Ti 3d": 84, "Sc 3d": 15, "O 2p": 1, "the rest": 1}}, "ground_state": {"method": "r²SCAN+U", "program": "our DFT code", "energy_above_hull_meV_per_atom": 6, "magnetic_order": "antiferromagnetic"}, "notes_on_the_results": {"notes": ["The remaining notes are on the crystal's structure and ground state.", "The crystal's relaxation began in space group I-4m2 with 8 atoms in the primitive cell, and didn't keep that symmetry.", "The pattern of the opposed spins is in doubt, since the order that was lowest in rougher runs seems to lack a change of structure by which the ground state gained.", "Against the structure on which the magnetic orders were first compared, the lowest one's relaxation strains the crystal by up to 2.4% and shifts atoms by up to 0.21 Å.", "The electrons with a U may settle in several states, and this is the lowest that a search found in this cell."]}, "run_times": {"this_property": ["Our DFT code, r²SCAN+U single point with density of states (16 atoms, 192 k-points, 1,320-point k-mesh for the density of states, spin-polarised): 84 s on 16 vCPUs (Intel Xeon)."]}}